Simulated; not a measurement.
{"formula": "NaLi2CoF6", "space_group": "P1", "property": "effective masses", "method": {"name": "r²SCAN+U without spin–orbit coupling or phonons, as the bare bands' conductivity masses, averaged over each edge's carriers at 300 K", "program": "The DFT code and BoltzTraP2 26.3.1"}, "notes": ["A carrier's mass is the harmonic mean over directions.", "The distance to the next band is the least at one k-point, among the states within 0.1 eV of the edge.", "The moments are held in their order, which a real crystal may have lost at 300 K. Another order, even of nearly the same energy, can halve or double a heavy mass.", "Values are capped at 50 mₑ. A heavier mass is only rough, and the interpolation's noise can make it far too light.", "These masses can depend strongly on the U, and with the same U two codes differed by a quarter in one of our tests. Real carriers in such a crystal may hop as small polarons, which are left out.", "The remaining notes are on the crystal's structure and ground state.", "In our tests on five chlorides and bromides, the gap in r²SCAN with a U was up to 1.5 eV too narrow. We have tested no fluoride, whose gap may be several eV too narrow.", "r²SCAN+U can choose the wrong magnetic order, or give one to a crystal that really has none.", "With a U, an order of the d orbitals can distort a crystal far more than it really does."], "caution": "Some of these results are doubtful; see the notes after them.", "values": {"electron_mass_mₑ": "over 50", "electron_masses_by_direction_mₑ": {"at 5° from b": "over 50", "at 17° from the normal to the bc plane": "over 50", "normal to the ab plane": "over 50"}, "electron_density_of_states_mass_mₑ": 36, "effective_density_of_conduction_states_at_300_K_per_cm3": 5.5e+21, "distance_to_the_next_conduction_band_of_its_spin_eV": 0.02, "hole_mass_mₑ": 24, "hole_masses_by_direction_mₑ": {"at 22° from the normal to the bc plane": 12, "at 10° from [01−1]": 32, "at 2° from [111]": "over 50"}, "hole_density_of_states_mass_mₑ": 16, "effective_density_of_valence_states_at_300_K_per_cm3": 1.7e+21, "distance_to_the_next_valence_band_of_its_spin_eV": 0.03}, "structure": {"cell": {"a": 5.079, "b": 5.154, "c": 5.51, "alpha": 62.84, "beta": 63.99, "gamma": 60.79}, "sites": [["Na", "1a", 0, 0, 0], ["Li", "1a", 0.2177, 0.186, 0.3775], ["Li", "1a", 0.7181, 0.7233, 0.8537], ["Co", "1a", 0.5075, 0.5097, 0.4662], ["F", "1a", 0.1205, 0.7692, 0.6705], ["F", "1a", 0.3178, 0.5557, 0.2151], ["F", "1a", 0.4302, 0.1179, 0.671], ["F", "1a", 0.5633, 0.9, 0.1956], ["F", "1a", 0.7455, 0.4436, 0.681], ["F", "1a", 0.8997, 0.3223, 0.2093]], "relaxed_in": "r²SCAN+U (U = 2.3 eV on Co)", "starting_structure": "a calculated one from the Alexandria database"}, "ground_state": {"method": "r²SCAN+U", "program": "dft", "energy_above_hull_meV_per_atom": 20, "magnetic_order": "antiferromagnetic", "kind_of_order_is_decided_in_this_method": false}, "notes_on_the_results": {"notes": ["Electrons: 120 mₑ at 5° from b, 170 at 17° from the normal to the bc plane and 36000 normal to the ab plane, with a harmonic mean of 220. Their density-of-states mass, with all bands and valleys, is 36.3 mₑ. At the edge's own wavevector, the next band of its spin lies 0.06 eV higher. Among the states within 0.1 eV of the edge, that vertical distance falls to about 0.02 eV.", "Holes: 12.3 mₑ at 22° from the normal to the bc plane, 31.6 at 10° from [01−1] and 88 at 2° from [111], with a harmonic mean of 24.2. Their density-of-states mass, with all bands and valleys, is 16.4 mₑ. At the edge's own wavevector, the next band of its spin lies 0.17 eV lower. Among the states within 0.1 eV of the edge, that vertical distance falls to about 0.03 eV.", "The magnetic cell is twice as large as the crystal's primitive cell. That folds the bands, so the next band can be the same one, brought from another wavevector.", "The remaining notes are on the crystal's structure and ground state.", "The crystal's relaxation began in space group R3 with 10 atoms in the primitive cell, and didn't keep that symmetry.", "The magnetic order is undecided, since the lowest states are too close to rank with confidence."], "on_the_method": {"known_error": "We have no test on magnets or on bands as narrow as its electrons' and holes', whose masses depend strongly on the functional and the U, and whose real carriers often hop as small polarons."}}, "run_times": {"this_property": ["r²SCAN+U single point with band energies, 4 runs (20 atoms, 192 k-points, spin-polarised): from 39 s (bands at 221 k-points) to 98 s (bands at 320 k-points) on 16 vCPUs, summing to 4.7 min.", "BoltzTraP2, band interpolation and Boltzmann transport (20 atoms, 10 bands, 321 irreducible k-points): 7 s on 4 vCPUs (Intel Xeon).", "Together these used 75 vCPU-minutes."]}}